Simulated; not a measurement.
{"formula": "C10H8Cl4N2Zn", "space_group": "P-1", "property": "Bader charges", "method": {"name": "r²SCAN+rVV10, with Bader's analysis of the density", "program": "our DFT code", "known_error": "In our tests on over 100 crystals, our DFT code's and VASP's mean charges of an element differed by 0.01 e in the median, and by about 0.3 e at most, in perchlorates, where our DFT code's match a calculation with all the electrons."}, "notes": ["Sites are numbered by element in the order of the structure's list, and are given only where an element's atoms differ by 0.05 e or more.", "A Bader charge is not an oxidation state: in a salt it's usually smaller, and in an alloy it also counts how the atoms share the space.", "Our own script averages the atoms' charges, and gives any maximum of the density on a bond between two like atoms of a non-metal or metalloid to those atoms.", "The remaining notes are on the crystal's structure and ground state.", "In a crystal of molecules, the gap in r²SCAN+rVV10 was typically 35 to 45% narrower than by G₀W₀ in our tests."], "structure": {"cell": {"a": 7.224, "b": 7.682, "c": 12.985, "alpha": 84.97, "beta": 89.82, "gamma": 62.26}, "sites": [["N", "2i", 0.0651, 0.2217, 0.0893], ["N", "2i", 0.1431, 0.9869, 0.3192], ["H", "2i", 0.0693, 0.735, 0.2018], ["H", "2i", 0.157, 0.5257, 0.4702], ["H", "2i", 0.1727, 0.8636, 0.6512], ["H", "2i", 0.2407, 0.722, 0.8839], ["H", "2i", 0.2907, 0.1815, 0.8598], ["H", "2i", 0.3631, 0.1647, 0.051], ["H", "2i", 0.4596, 0.8195, 0.299], ["H", "2i", 0.4802, 0.513, 0.3905], ["Zn", "2i", 0.1335, 0.233, 0.2418], ["C", "2i", 0.029, 0.7525, 0.12], ["C", "2i", 0.0292, 0.1675, 0.5844], ["C", "2i", 0.0313, 0.0039, 0.6398], ["C", "2i", 0.1266, 0.7425, 0.9424], ["C", "2i", 0.1545, 0.6545, 0.4277], ["C", "2i", 0.1705, 0.204, 0.9147], ["C", "2i", 0.1771, 0.7293, 0.0468], ["C", "2i", 0.2117, 0.1931, 0.0197], ["C", "2i", 0.3227, 0.8174, 0.3318], ["C", "2i", 0.3333, 0.6481, 0.3846], ["Cl", "2i", 0.1477, 0.5179, 0.7031], ["Cl", "2i", 0.256, 0.1444, 0.5297], ["Cl", "2i", 0.4251, 0.6822, 0.0857], ["Cl", "2i", 0.4477, 0.2164, 0.2417]], "relaxed_in": "r²SCAN+rVV10", "starting_structure": "a measured one from the Crystallography Open Database"}, "values": {"mean_charges_e": {"N": -1.36, "H": 0.12, "Zn": 1.19, "C": 0.24, "Cl": -0.45}, "charges_of_unlike_sites_e": {"C1": 0.02, "C2": 0.07, "C3": 0.57, "C4": 0.58, "C5": 0.02, "C6": 0.0, "C7": 0.07, "C8": 0.51, "C9": 0.52, "C10": 0.0, "Cl1": -0.68, "Cl2": -0.21, "Cl3": -0.22, "Cl4": -0.69}, "mean_basin_volumes_Å3": {"N": 13.4, "H": 5.9, "Zn": 12.0, "C": 10.4, "Cl": 31.3}}, "ground_state": {"method": "r²SCAN+rVV10", "program": "our DFT code", "energy_above_hull_meV_per_atom": 294, "magnetic_order": "none"}, "run_times": {"this_property": ["Our DFT code, r²SCAN+rVV10 single point with Bader charges (50 atoms, 75 k-points): 47 s on 16 vCPUs (AMD EPYC)."]}}